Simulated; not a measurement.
{"formula": "Ta3V3Ir2", "space_group": "Pmm2", "property": "orbital make-up of the electronic states", "method": {"name": "r²SCAN, with Löwdin's projections of the states", "program": "our DFT code", "known_error": "In our tests on 61 crystals, our DFT code and VASP agreed within 0.05 eV on a centre and 1 point on a share nine times in ten, but another choice of orbitals often changes a share by 10 to 60% of itself, and typically moves a centre by 0.1 eV, or by 0.3 for an early metal's d and 0.7 for a metal's p."}, "notes": ["Our DFT code projects the states on free atoms' orbitals, made orthogonal by Löwdin's method, and our own script averages over energy, so counts and shares are approximate.", "A shell's centre is the mean energy of the middle 80% of its filled states, over all its element's atoms, and its marks are the means around their 10% and 90% points. Its count includes its share of the bonds, so a formally empty shell has one too.", "Energies are from the Fermi level, and states are counted down to −12 eV, or −17 for Ta 5d and V 3d. A shell may have gaps between its marks, so its centre is a mean and needn't be a level. Weight in a distant band can pull a mark far out, and the centre too.", "Densities of states are of both spins, and are converged to about 5%, except beside narrow peaks and in dips. Those at the Fermi level are averaged over about 0.1 eV, so beside a steep edge they take in its tail.", "The rest of the states lies in shells that aren't named, such as most elements' outer s, or in no orbital, as between the atoms. Most metals' empty p shells aren't projected on, so their neighbours' counts and shares take in part of that weight.", "These states are calculated without spin–orbit coupling, which would split Ir 5d and Ta 5d."], "structure": {"cell": {"a": 4.919, "b": 5.045, "c": 4.947}, "sites": [["Ta", "1a", 0, 0, 0], ["Ta", "2h", 0.5, 0.2506, 0.2599], ["V", "1a", 0, 0, 0.5022], ["V", "2f", 0.2493, 0.5, 0.7541], ["Ir", "1b", 0, 0.5, 0.258], ["Ir", "1c", 0.5, 0, 0.7545]], "relaxed_in": "r²SCAN", "starting_structure": "a calculated one from the Open Quantum Materials Database"}, "values": {"filled_shells": {"Ta 5d": {"electrons_per_atom": 4.1, "centre_eV": -2.73, "lower_mark_eV": -5.2, "upper_mark_eV": -0.8}, "V 3d": {"electrons_per_atom": 3.9, "centre_eV": -1.81, "lower_mark_eV": -4.4, "upper_mark_eV": -0.5}, "Ir 5d": {"electrons_per_atom": 7.8, "centre_eV": -3.86, "lower_mark_eV": -5.1, "upper_mark_eV": -1.9}}, "states_at_the_fermi_level_per_eV_per_atom": 0.47, "mean_states_per_eV_per_atom_in_ranges_from_the_fermi_level": {"−1.5 to 0 eV": 0.93, "−0.3 to 0 eV": 0.44, "0 to 0.3 eV": 0.82, "0 to 1.5 eV": 0.99}, "shares_at_the_fermi_level_percent": {"V 3d": 53, "Ta 5d": 25, "Ir 5d": 12, "the rest": 11}, "states_at_the_fermi_level_per_eV_per_atom_of_its_element": {"Ta 5d": 0.31, "V 3d": 0.67, "Ir 5d": 0.22}}, "ground_state": {"method": "r²SCAN", "program": "our DFT code", "energy_above_hull_meV_per_atom": 68, "magnetic_order": "none"}, "notes_on_the_results": {"notes": ["Within 1.5 eV of the Fermi level the density of states, per eV and atom and averaged over about 0.1 eV, is highest (1.57) at the lower end of that range. Within 1.5 eV of the Fermi level it is lowest (0.42) at −0.15 eV."]}, "run_times": {"this_property": ["Our DFT code, r²SCAN single point with density of states (8 atoms, 7×7×7 k-mesh, 2,366-point k-mesh for the density of states): 39 s on 16 vCPUs (AMD EPYC)."]}}